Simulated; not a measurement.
{"material": "amorphous As₄₉Sb₁₆S₂₂Se₁₃", "nominal_atomic_percent": {"As": 49.0, "S": 22.0, "Sb": 16.0, "Se": 13.0}, "how_its_cells_were_made": "A learned potential (a NEP) cooled 6 melts of about 100 atoms (starting temperature 1200 K) at 0.7 K/ps, under 0.3 GPa, and another, PET-MAD, annealed them. VASP, in r²SCAN+rVV10 without spin, then relaxed each glass's atoms and volume at 0 K. The melts were cooled under a load, which was chosen to bring six trial glasses near their measured densities. So fast a quench leaves more disorder than a real glass has, and the composition may really crystallise or unmix.", "cell": "Number 3 of 6. One cell's values scatter about the glass's.", "atoms_in_the_cell": {"As": 48, "S": 22, "Sb": 16, "Se": 13}, "structure": {"method": "A learned potential's quench, last relaxed in r²SCAN+rVV10 by our DFT code.", "cubic_cell_side_angstrom": 14.015, "positions_angstrom": {"As": [[11.98, 4.69, 5.37], [8.01, 13.77, 8.2], [10.05, 9.98, 5.31], [2.1, 8.81, 5.93], [10.16, 6.35, 4.97], [6.4, 11.88, 7.7], [2.34, 0.71, 4.47], [8.9, 6.73, 9.34], [8.71, 12.08, 4.92], [1.0, 3.42, 2.59], [8.14, 8.72, 4.33], [4.41, 3.68, 3.56], [12.11, 13.04, 2.17], [8.69, 2.28, 12.93], [10.4, 1.3, 4.43], [9.48, 8.72, 12.01], [9.96, 2.28, 10.77], [0.36, 2.25, 4.71], [2.44, 8.02, 0.09], [12.67, 8.26, 6.45], [5.86, 7.56, 1.21], [9.34, 12.3, 2.58], [0.42, 9.42, 7.75], [7.04, 1.07, 6.29], [3.69, 14.0, 7.68], [7.21, 8.26, 6.6], [6.9, 3.72, 11.94], [5.41, 6.24, 9.86], [3.83, 2.39, 5.59], [13.43, 8.96, 4.15], [0.29, 11.3, 4.56], [3.02, 1.93, 2.37], [7.19, 5.1, 8.57], [2.34, 5.06, 4.0], [11.56, 2.68, 2.69], [6.67, 10.74, 4.3], [1.82, 3.77, 6.1], [10.11, 6.22, 2.49], [2.87, 9.01, 2.34], [10.02, 4.18, 13.9], [11.84, 9.15, 11.32], [11.01, 5.51, 9.03], [9.41, 3.85, 2.23], [5.33, 13.29, 5.9], [4.84, 12.7, 9.47], [8.88, 0.67, 2.54], [6.7, 5.85, 6.29], [10.88, 0.9, 1.1]], "S": [[6.82, 5.54, 1.55], [11.89, 13.61, 4.37], [9.2, 8.18, 7.65], [10.18, 4.54, 10.92], [1.11, 6.3, 0.78], [4.01, 8.47, 7.06], [5.95, 13.4, 1.57], [3.41, 10.95, 9.63], [13.56, 9.52, 0.72], [13.04, 2.91, 8.17], [8.54, 4.81, 5.41], [12.36, 6.18, 2.47], [6.42, 11.1, 12.03], [11.52, 10.44, 9.51], [11.37, 13.76, 8.38], [9.89, 9.5, 0.1], [11.38, 9.76, 3.48], [4.24, 6.68, 13.89], [6.16, 8.37, 9.75], [2.92, 3.78, 10.05], [7.01, 1.05, 9.78], [4.16, 10.4, 1.12]], "Sb": [[13.64, 0.42, 7.66], [7.05, 11.18, 1.66], [3.67, 1.87, 11.58], [14.01, 2.7, 10.6], [11.86, 10.84, 13.49], [0.7, 13.85, 13.27], [2.04, 5.49, 11.66], [3.38, 6.31, 8.07], [11.96, 12.73, 10.52], [8.39, 10.81, 10.55], [4.6, 9.56, 11.29], [3.6, 12.79, 1.66], [10.67, 3.44, 7.38], [12.87, 7.17, 0.27], [5.36, 2.11, 8.09], [7.93, 5.81, 13.36]], "Se": [[4.6, 7.64, 3.27], [9.58, 12.77, 11.77], [3.14, 12.99, 13.1], [13.66, 6.06, 6.47], [2.09, 7.52, 9.99], [13.52, 5.19, 11.42], [1.57, 2.33, 13.08], [13.46, 11.41, 6.82], [12.0, 1.56, 11.9], [0.37, 0.16, 1.81], [0.94, 13.91, 9.77], [5.06, 3.12, 13.37], [2.61, 11.02, 5.15]]}}, "density": {"method": "The volume that VASP's r²SCAN+rVV10 gave after the learned potential's quench.", "known_error": "It was about 4% under the measured density in 32 chalcogenide glasses and films.", "g_per_cm3": 4.39}, "thermal_conductivity": {"method": "Calculated by the harmonic theory of Allen and Feldman, in r²SCAN+rVV10 without spin, by our plane-wave PAW DFT code. That relaxed the cell's atoms again at its volume, to 0.003 eV/Å, and found its force constants by perturbation theory, at 300 eV and Γ. They were interpolated to 4×4×4 wavevectors, with the long-ranged forces of the Born charges. A mode's diffusivity sums its couplings to the others by the heat flux, and we gave that sum's delta function a Gaussian's standard deviation of 0.47 meV, which is four spacings of the lower half of the modes. The modes have Bose–Einstein statistics, and the structure is frozen at every temperature. Anharmonicity, the long free paths of sound waves, any electrons' heat and a film's interfaces are left out.", "known_error": "It usually reads low, and it failed its check on changes. For about 35 chalcogenide glasses and films at room temperature, it gave a median of about 0.75 of the measured value, and 0.6 to 1.15 for eight in ten. Most bulk selenides read about 0.7, as did Ge₂Sb₂Te₅, the best-measured film, while one laboratory's films and two Te-rich glasses mostly read high. It followed the changes among bulk Ge–Ga–Se glasses, but among like tellurides it did worse than assuming none. Other temperatures are unchecked, and many such glasses soften or crystallise below 600 K.", "at_300_k_w_per_m_k": 0.147, "along_x_y_and_z_at_300_k_w_per_m_k": [0.163, 0.152, 0.126], "by_temperature_w_per_m_k": {"100 K": 0.133, "150 K": 0.141, "200 K": 0.144, "250 K": 0.146, "300 K": 0.147, "400 K": 0.148, "500 K": 0.148, "600 K": 0.149}}, "dielectric_response": {"method": "Perturbation theory in r²SCAN+rVV10 by our DFT code, on one shifted k-point, with the ions' part from the harmonic modes at Γ. One soft mode can dominate that part in a cell.", "known_error": "These weren't checked against measurements, and defect levels in a quenched cell's gap can inflate them. In 99 chalcogenide cells the electronic constant was a median 6% above that of a method in VASP, and the static one 9%. In this cell, the program warned that the k-points may be too few for this response.", "electronic_dielectric_constant": 9.88, "static_dielectric_constant": 15.8, "mean_born_charges_e": {"As": 0.41, "S": -1.78, "Sb": 2.62, "Se": -1.74}}, "run_times": ["r²SCAN+rVV10 relaxation, perturbation theory with a field and Allen–Feldman sums in our DFT code (99 atoms): 958 s on 16 vCPUs (AMD EPYC)."]}